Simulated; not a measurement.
{"material": "amorphous C₅₉Si₃₅H₆ at 2.632 g/cm³", "family": "covalent amorphous films", "design": {"base": "C", "second": "H", "second_percent": 6, "third": "Si", "third_percent": 35, "fourth": null, "fourth_percent": 0, "packing": 99}, "nominal_atomic_percent": {"C": 59.0, "H": 6.0, "Si": 35.0}, "method": "One cell of this glass, which learned potentials quenched from the melt and DFT then relaxed. One cell's values scatter about the glass's. Springs hindered gas molecules from forming while it was hot, and where there is Si they also hinder any O from bonding to C or H. The density is an input. So fast a quench leaves far more dangling bonds than a real film has, and the composition may really crystallise or unmix. VASP then calculated the cells in r²SCAN+rVV10 at one k-point, without spin. A cell counts as relaxed if no force is over 0.15 eV/Å. A learned potential proposes how the ions follow a strain or a field, and directions in which it slides are pinned. That can leave one cell's modulus a fifth too high. The moduli are Voigt's averages, an upper bound. Neighbours are counted within 0.4 Å of the sum of their covalent radii but not across four-membered rings, and their means are over the atoms other than hydrogen. The mean bond length averages each kind of bond's median, and leaves out bonds to hydrogen. The formation energy is from the elements' crystals and molecules, whose runs had their own cutoff and k-meshes, with no correction. The electrons' responses are plain r²SCAN's. The spectrum is of independent electrons on a finer mesh, with the empty bands raised by HSE06's shift. The index is at 633 nm, from ε∞ in a finite field, with that spectrum's dispersion. A defect's absorption can pull a cell's index below √ε∞.", "check_against_measurements": {"summary": "Against measurements on deposited films, at their measured densities, this method's mean error, and its root-mean-square error in a change, were: Young's modulus 15% high and 31% (9 cases, and 4 with no value); index 31% high and 76% (10 cases, and 7 with no value); dielectric constant κ 4% low and 23% (13 cases, and 1 with no value). Over amorphous materials of all sorts, they were 1% high and 2% for 50 bond lengths, and 1% high and 13% for 53 coordination numbers. The index did no better than predicting no change. No formation energy or thermal conductivity was compared.", "properties": {"Young's modulus": {"bar": "missed, with an error in a change of 31%, against a bar of 22% and 143% for predicting no change", "least_change_taken_as_resolved": "37%"}, "dielectric constant κ": {"bar": "missed, with an error in a change of 23%, against a bar of 15% and 40% for predicting no change", "least_change_taken_as_resolved": "27%"}, "mean bond length": {"bar": "missed, with an error in a change of 2.7% among films, against a bar of 2% and 22% for predicting no change", "least_change_taken_as_resolved": "4%"}, "mean coordination number": {"bar": "missed, with an error in a change of 13% (15% among films), against a bar of 10% and 69% for predicting no change", "least_change_taken_as_resolved": "17%"}}, "failed": {"refractive index": "an error in a change of 76%, against a bar of 3.5% and 18% for predicting no change"}}, "atoms_in_the_cell": {"C": 60, "H": 6, "Si": 36}, "density_g_per_cm3": 2.632, "mean_coordination": 3.688, "mean_bond_length_angstrom": 1.821, "formation_energy_ev_per_atom": 0.354, "pressure_gpa": -2.801, "hse06_gap_between_levels_at_gamma_ev": 0.095, "failures": ["It gave no response to a field. Its gap in r²SCAN is under 0.25 eV, which is too narrow for a finite field.", "It gave no elastic constants. The learned potential, which proposes the ions' moves, kept sliding into other minima."], "structure_from_the_learned_potential": {"cubic_cell_side_angstrom": 10.311, "positions_angstrom": {"C": [[9.174, 2.755, 2.787], [6.601, 7.516, 6.813], [2.505, 1.04, 0.638], [0.217, 8.45, 1.322], [3.361, 3.795, 6.746], [8.735, 4.595, 6.67], [7.183, 7.971, 2.8], [7.964, 2.312, 5.538], [6.278, 4.333, 0.88], [9.046, 9.565, 7.209], [3.656, 8.782, 3.93], [0.024, 7.348, 0.317], [8.276, 2.349, 1.894], [3.529, 6.828, 7.111], [9.055, 3.471, 7.434], [4.018, 2.869, 9.492], [4.86, 9.019, 3.251], [6.495, 4.901, 4.272], [2.796, 0.268, 1.859], [1.334, 8.482, 2.099], [8.896, 9.664, 9.561], [3.272, 1.523, 4.851], [1.465, 4.853, 8.898], [9.314, 4.603, 0.3], [7.354, 1.979, 9.715], [2.637, 5.793, 1.29], [2.929, 7.91, 9.895], [1.545, 2.947, 1.899], [9.987, 10.3, 4.108], [9.106, 9.615, 3.069], [9.741, 9.758, 8.438], [5.794, 7.938, 2.861], [4.91, 0.464, 8.018], [4.687, 2.17, 4.663], [5.665, 1.601, 7.402], [9.502, 9.452, 1.628], [7.608, 9.769, 7.422], [1.952, 1.517, 8.017], [5.871, 5.061, 8.109], [1.073, 0.251, 3.583], [0.837, 2.838, 4.994], [7.947, 9.031, 3.459], [6.499, 8.929, 7.304], [7.35, 6.908, 9.752], [5.212, 9.414, 7.828], [1.797, 2.213, 0.646], [3.006, 7.476, 4.154], [5.569, 1.335, 1.464], [2.601, 9.216, 9.151], [5.346, 5.385, 5.075], [0.413, 5.512, 3.104], [9.058, 5.827, 7.41], [8.77, 10.02, 0.635], [3.063, 4.557, 3.834], [1.623, 9.249, 6.219], [7.939, 6.673, 2.384], [8.45, 2.301, 6.956], [1.222, 5.937, 5.935], [5.131, 6.689, 2.408], [1.753, 9.806, 2.58]], "H": [[6.226, 0.077, 5.133], [10.079, 7.854, 9.686], [7.562, 9.314, 4.436], [6.295, 2.231, 9.616], [7.158, 7.482, 5.868], [4.962, 2.173, 3.602]], "Si": [[3.427, 0.864, 9.192], [4.841, 2.993, 0.891], [6.159, 1.469, 5.578], [9.525, 1.941, 4.472], [9.9, 4.612, 8.736], [5.822, 5.688, 9.91], [1.677, 6.412, 10.153], [0.006, 4.062, 1.95], [1.294, 4.669, 4.546], [1.32, 10.022, 8.086], [2.234, 2.314, 6.331], [7.328, 1.001, 1.005], [3.822, 8.232, 8.252], [8.005, 4.202, 5.003], [4.538, 0.146, 2.18], [7.412, 6.302, 8.017], [4.136, 6.093, 3.859], [5.242, 6.216, 6.732], [9.067, 6.008, 3.805], [2.301, 7.455, 5.85], [3.034, 4.102, 2.032], [1.83, 1.966, 3.567], [10.097, 9.172, 5.731], [2.363, 5.303, 7.303], [1.817, 6.812, 2.669], [2.633, 10.094, 4.823], [7.441, 1.252, 8.049], [9.841, 6.767, 5.955], [4.871, 3.369, 7.951], [7.15, 8.845, 9.642], [2.156, 3.045, 9.306], [7.867, 3.435, 0.431], [8.716, 6.409, 0.645], [4.196, 3.893, 5.108], [4.099, 6.821, 0.739], [6.491, 5.411, 2.442]]}}, "structure_relaxed_by_dft": {"cubic_cell_side_angstrom": 10.311, "positions_angstrom": {"C": [[9.158, 2.798, 2.837], [6.605, 7.48, 6.788], [2.411, 0.981, 0.692], [0.2, 8.483, 1.303], [3.384, 3.791, 6.76], [8.733, 4.602, 6.666], [7.181, 7.988, 2.76], [7.975, 2.298, 5.589], [6.252, 4.357, 0.879], [9.058, 9.52, 7.156], [3.664, 8.767, 3.936], [0.002, 7.377, 0.287], [8.249, 2.38, 1.934], [3.528, 6.828, 7.133], [9.048, 3.48, 7.472], [4.018, 2.82, 9.502], [4.872, 9.008, 3.273], [6.496, 4.882, 4.243], [2.797, 0.162, 1.788], [1.296, 8.459, 2.121], [8.82, 9.779, 9.487], [3.303, 1.526, 4.855], [1.469, 4.838, 8.916], [9.299, 4.63, 0.325], [7.317, 2.034, 9.749], [2.62, 5.809, 1.303], [2.925, 7.94, 9.894], [1.546, 2.944, 1.911], [9.989, 0.007, 4.077], [9.097, 9.653, 3.019], [9.747, 9.721, 8.374], [5.791, 7.941, 2.829], [4.929, 0.46, 7.966], [4.737, 2.163, 4.691], [5.733, 1.593, 7.433], [9.493, 9.499, 1.575], [7.632, 9.726, 7.344], [1.949, 1.507, 8.024], [5.869, 5.047, 8.109], [1.084, 0.27, 3.552], [0.844, 2.838, 5.02], [7.939, 9.062, 3.417], [6.516, 8.894, 7.278], [7.319, 6.953, 9.737], [5.237, 9.404, 7.796], [1.735, 2.164, 0.663], [2.983, 7.462, 4.148], [5.549, 1.363, 1.504], [2.63, 9.261, 9.161], [5.362, 5.398, 5.062], [0.407, 5.506, 3.132], [9.085, 5.831, 7.412], [8.74, 10.081, 0.594], [3.063, 4.536, 3.835], [1.642, 9.244, 6.211], [7.936, 6.69, 2.375], [8.479, 2.291, 7.024], [1.228, 5.922, 5.948], [5.112, 6.695, 2.389], [1.743, 9.775, 2.584]], "H": [[6.271, 0.055, 5.153], [10.08, 7.876, 9.642], [7.599, 9.293, 4.431], [6.27, 2.29, 9.592], [7.13, 7.43, 5.822], [5.023, 2.157, 3.629]], "Si": [[3.451, 0.841, 9.126], [4.84, 3.019, 0.896], [6.21, 1.45, 5.614], [9.523, 1.932, 4.491], [9.903, 4.633, 8.783], [5.804, 5.704, 9.904], [1.647, 6.417, 10.167], [10.302, 4.06, 1.979], [1.298, 4.666, 4.56], [1.304, 10.011, 8.055], [2.259, 2.317, 6.34], [7.32, 1.037, 1.036], [3.856, 8.236, 8.266], [7.983, 4.155, 5.031], [4.552, 0.128, 2.182], [7.416, 6.297, 8.011], [4.12, 6.095, 3.857], [5.23, 6.198, 6.734], [9.034, 5.971, 3.812], [2.306, 7.441, 5.849], [3.026, 4.111, 2.023], [1.834, 2.014, 3.616], [10.12, 9.134, 5.674], [2.365, 5.292, 7.316], [1.798, 6.795, 2.689], [2.648, 10.086, 4.809], [7.538, 1.167, 8.16], [9.841, 6.749, 5.907], [4.89, 3.348, 7.953], [7.126, 8.899, 9.643], [2.134, 3.007, 9.32], [7.843, 3.472, 0.469], [8.702, 6.445, 0.623], [4.215, 3.883, 5.107], [4.084, 6.821, 0.738], [6.487, 5.429, 2.42]]}}, "run_times": ["melt and quenches on learned NEPs in LAMMPS, and an anneal on PET-MAD-S 1.6, 6 runs (102 to 103 atoms): 5,402 to 7,605 s each on 4 vCPUs (AMD EPYC).", "r²SCAN+rVV10 relaxation in VASP, 5 runs (102 to 103 atoms): 582 to 1,237 s each on 16 vCPUs (AMD EPYC, Intel Xeon).", "a step, with no result, 3 runs: 39 to 80 s each on 16 vCPUs (AMD EPYC, Intel Xeon).", "r²SCAN+rVV10 elastic constants in VASP, 4 runs (102 to 103 atoms): 548 to 1,267 s each on 16 vCPUs (AMD EPYC).", "HSE06 levels in VASP, 3 runs (102 to 103 atoms): 206 to 922 s each on 16 vCPUs (AMD EPYC).", "r²SCAN optical spectrum in VASP, 3 runs (102 to 103 atoms): 417 to 525 s each on 16 vCPUs (AMD EPYC).", "r²SCAN+rVV10 elastic constants in VASP, with no result: 203 s on 16 vCPUs (Intel Xeon)."]}